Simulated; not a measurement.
{"material": "amorphous ScTaO₄ on GaN", "family": "amorphous insulators on GaN and silicon carbide", "design": {"channel": "GaN", "host": "Sc", "guest": "Ta", "share": 0.5, "nitrogen": 0}, "what": "one periodic stack of amorphous ScTaO₄ and GaN(0001), with two interfaces", "formula": "Ga120Sc18Ta18H18N120O81", "method": "Quenched from the melt with the learned potential PET-MAD, and partly relaxed in r²SCAN with the channel's inner planes held. The barriers use this stack's line-up, HSE06 edges for the channel, and dielectric-dependent PBE0 edges for the vibrating glass. The channel is two mirrored halves, whose backs are capped with hydrogen and face each other across a gap.", "check_against_measurements": {"summary": "Barriers for holes were compared with 18 photoemission values from three groups, mostly of simple oxides on GaN. A change of insulator within one group's values was 0.63 eV off, against 1.03 eV for predicting no change, but among the metal oxides alone it was hardly better than predicting no change. Barriers for electrons failed the same check (1.6 eV off, no better than no change), and oxynitrides, the interface's own dipole and the other properties are unchecked.", "properties": {"barrier for holes": {"bar": "missed, with an error in a change of 0.63 eV, where 0.5 was allowed and predicting no change gives 1.03", "least_change_taken_as_resolved": "0.65 eV"}}, "failed": {"barrier for electrons": "an error in a change of 1.63 eV, against a bar of 0.50 and 1.60 for predicting no change"}}, "known_limit": "Against 12 measured cases on GaN and SiC, ten of this method's conduction edges were within about 0.8 eV, as often high as low. MgO's was about 3 eV too low, and that of an oxide of Al and Ti 1.5 eV too high. So a change in the barrier for electrons between insulators was no better than predicting none.", "caveats": ["By our own rule, a cell is partly crystallised if its cations' strongest Bragg peak is over half a perfect crystal's. Glassy ones have 0.15 to 0.4 of it, and some lie between.", "The hybrid's gaps of these glasses can miss those of real films by about 2 eV either way. Silica's is 9.9 eV against a measured 8.9 (Afanas'ev and Stesmans, 2000), and MgO's barriers on GaN are 2.3 eV for holes and 0.1 for electrons, against a measured 1.2 and 2.8 (Supardan and colleagues, 2019)."], "against_photoemission": "This very pair wasn't compared. In the check's Ta₂O₅ on GaN, the insulator's conduction edge over the channel's valence edge is 0.78 eV above one group's measured value, and the barrier for holes is 0.44 eV above one group's measured value. This design may miss by another amount.", "quench_ps": 13.8, "partly_crystallised": false, "strongest_bragg_peak_of_the_cations": 0.204, "barriers_ev": {"electrons": 1.465, "holes": 1.128}, "r2scan_gap_at_one_k_point_ev": 2.415, "largest_force_left_ev_angstrom": 0.065, "structure_from_learned_potential": {"lattice_angstrom": [[9.567, 5.524, 0.0], [-9.567, 5.524, 0.0], [0.0, 0.0, 45.464]], "sites_fractional": [["Ga", 0.0035, 0.5038, 0.6181], ["Ga", 0.1688, 0.8297, 0.6186], ["Ga", 0.0026, 0.9985, 0.6177], ["Ga", 0.1663, 0.3318, 0.6174], ["Ga", 0.3341, 0.6674, 0.6173], ["Ga", 0.3308, 0.168, 0.6189], ["Ga", 0.5026, 0.499, 0.6191], ["Ga", 0.6625, 0.8281, 0.616], ["Ga", 0.4998, 0.9993, 0.6165], ["Ga", 0.665, 0.3335, 0.6198], ["Ga", 0.8352, 0.6695, 0.6187], ["Ga", 0.8334, 0.167, 0.6098], ["N", 0.1688, 0.6662, 0.6022], ["N", 0.3328, 0.0013, 0.6045], ["N", 0.1649, 0.1653, 0.6028], ["N", 0.3344, 0.499, 0.6046], ["N", 0.4998, 0.8328, 0.6019], ["N", 0.4983, 0.3316, 0.6035], ["N", 0.6674, 0.6649, 0.6029], ["N", 0.8335, 0.998, 0.6041], ["N", 0.6667, 0.1679, 0.6029], ["N", 0.8337, 0.5002, 0.6049], ["N", 0.003, 0.8336, 0.6034], ["N", 0.0005, 0.3347, 0.603], ["Ga", 0.1673, 0.6671, 0.56], ["Ga", 0.3323, 0.0003, 0.5609], ["Ga", 0.167, 0.1663, 0.5602], ["Ga", 0.3344, 0.5003, 0.5609], ["Ga", 0.4995, 0.8329, 0.5597], ["Ga", 0.4995, 0.333, 0.5609], ["Ga", 0.6666, 0.6653, 0.5603], ["Ga", 0.8336, 0.998, 0.5595], ["Ga", 0.6648, 0.1673, 0.5595], ["Ga", 0.8331, 0.5, 0.5613], ["Ga", 0.0006, 0.8328, 0.5606], ["Ga", 0.0022, 0.3358, 0.5594], ["N", 0.0, 0.5, 0.5459], ["N", 0.1667, 0.8333, 0.5459], ["N", 0.0, 0.0, 0.5459], ["N", 0.1667, 0.3333, 0.5459], ["N", 0.3333, 0.6667, 0.5459], ["N", 0.3333, 0.1667, 0.5459], ["N", 0.5, 0.5, 0.5459], ["N", 0.6667, 0.8333, 0.5459], ["N", 0.5, 0.0, 0.5459], ["N", 0.6667, 0.3333, 0.5459], ["N", 0.8333, 0.6667, 0.5459], ["N", 0.8333, 0.1667, 0.5459], ["Ga", 0.0, 0.5, 0.5029], ["Ga", 0.1667, 0.8333, 0.5029], ["Ga", 0.0, 0.0, 0.5029], ["Ga", 0.1667, 0.3333, 0.5029], ["Ga", 0.3333, 0.6667, 0.5029], ["Ga", 0.3333, 0.1667, 0.5029], ["Ga", 0.5, 0.5, 0.5029], ["Ga", 0.6667, 0.8333, 0.5029], ["Ga", 0.5, 0.0, 0.5029], ["Ga", 0.6667, 0.3333, 0.5029], ["Ga", 0.8333, 0.6667, 0.5029], ["Ga", 0.8333, 0.1667, 0.5029], ["N", 0.1667, 0.6667, 0.4888], ["N", 0.3333, 1.0, 0.4888], ["N", 0.1667, 0.1667, 0.4888], ["N", 0.3333, 0.5, 0.4888], ["N", 0.5, 0.8333, 0.4888], ["N", 0.5, 0.3333, 0.4888], ["N", 0.6667, 0.6667, 0.4888], ["N", 0.8333, 1.0, 0.4888], ["N", 0.6667, 0.1667, 0.4888], ["N", 0.8333, 0.5, 0.4888], ["N", 0.0, 0.8333, 0.4888], ["N", 1.0, 0.3333, 0.4888], ["Ga", 0.1667, 0.6667, 0.4458], ["Ga", 0.3333, 1.0, 0.4458], ["Ga", 0.1667, 0.1667, 0.4458], ["Ga", 0.3333, 0.5, 0.4458], ["Ga", 0.5, 0.8333, 0.4458], ["Ga", 0.5, 0.3333, 0.4458], ["Ga", 0.6667, 0.6667, 0.4458], ["Ga", 0.8333, 1.0, 0.4458], ["Ga", 0.6667, 0.1667, 0.4458], ["Ga", 0.8333, 0.5, 0.4458], ["Ga", 0.0, 0.8333, 0.4458], ["Ga", 1.0, 0.3333, 0.4458], ["N", 0.0, 0.5, 0.4317], ["N", 0.1667, 0.8333, 0.4317], ["N", 0.0, 0.0, 0.4317], ["N", 0.1667, 0.3333, 0.4317], ["N", 0.3333, 0.6667, 0.4317], ["N", 0.3333, 0.1667, 0.4317], ["N", 0.5, 0.5, 0.4317], ["N", 0.6667, 0.8333, 0.4317], ["N", 0.5, 0.0, 0.4317], ["N", 0.6667, 0.3333, 0.4317], ["N", 0.8333, 0.6667, 0.4317], ["N", 0.8333, 0.1667, 0.4317], ["Ga", 0.0, 0.5, 0.3886], ["Ga", 0.1667, 0.8333, 0.3886], ["Ga", 0.0, 0.0, 0.3886], ["Ga", 0.1667, 0.3333, 0.3886], ["Ga", 0.3333, 0.6667, 0.3886], ["Ga", 0.3333, 0.1667, 0.3886], ["Ga", 0.5, 0.5, 0.3886], ["Ga", 0.6667, 0.8333, 0.3886], ["Ga", 0.5, 0.0, 0.3886], ["Ga", 0.6667, 0.3333, 0.3886], ["Ga", 0.8333, 0.6667, 0.3886], ["Ga", 0.8333, 0.1667, 0.3886], ["N", 0.1667, 0.6667, 0.3746], ["N", 0.3333, 1.0, 0.3746], ["N", 0.1667, 0.1667, 0.3746], ["N", 0.3333, 0.5, 0.3746], ["N", 0.5, 0.8333, 0.3746], ["N", 0.5, 0.3333, 0.3746], ["N", 0.6667, 0.6667, 0.3746], ["N", 0.8333, 1.0, 0.3746], ["N", 0.6667, 0.1667, 0.3746], ["N", 0.8333, 0.5, 0.3746], ["N", 0.0, 0.8333, 0.3746], ["N", 1.0, 0.3333, 0.3746], ["H", 0.3333, 1.0, 0.3521], ["H", 0.1667, 0.1667, 0.3521], ["H", 0.3333, 0.5, 0.3521], ["H", 0.5, 0.8333, 0.3521], ["H", 0.6667, 0.6667, 0.3521], ["H", 0.6667, 0.1667, 0.3521], ["H", 0.8333, 0.5, 0.3521], ["H", 0.0, 0.8333, 0.3521], ["H", 1.0, 0.3333, 0.3521], ["Ga", 0.0021, 0.503, 0.0], ["Ga", 0.1644, 0.8364, 0.9997], ["Ga", 0.9978, 0.9977, 0.0026], ["Ga", 0.1674, 0.3347, 0.9991], ["Ga", 0.3331, 0.6733, 0.9994], ["Ga", 0.3332, 0.1729, 0.9989], ["Ga", 0.5051, 0.5059, 0.9999], ["Ga", 0.6638, 0.8348, 0.001], ["Ga", 0.4948, 0.0044, 0.0016], ["Ga", 0.6684, 0.3313, 0.9984], ["Ga", 0.8344, 0.669, 0.0023], ["Ga", 0.8353, 0.1681, 0.0004], ["N", 0.1666, 0.6705, 0.0141], ["N", 0.3278, 0.0042, 0.0143], ["N", 0.1661, 0.1686, 0.0142], ["N", 0.3345, 0.5048, 0.0126], ["N", 0.4979, 0.8373, 0.0144], ["N", 0.5042, 0.3376, 0.0132], ["N", 0.6672, 0.6707, 0.015], ["N", 0.8307, 0.0001, 0.0144], ["N", 0.6675, 0.1666, 0.0144], ["N", 0.8327, 0.4983, 0.0133], ["N", 0.001, 0.834, 0.016], ["N", 0.0023, 0.3365, 0.0139], ["Ga", 0.1669, 0.6674, 0.057], ["Ga", 0.3318, 0.0004, 0.0571], ["Ga", 0.1675, 0.1673, 0.057], ["Ga", 0.3335, 0.5007, 0.0563], ["Ga", 0.4995, 0.8337, 0.0572], ["Ga", 0.501, 0.3338, 0.0565], ["Ga", 0.6665, 0.6671, 0.0575], ["Ga", 0.8327, 1.0, 0.0574], ["Ga", 0.6671, 0.167, 0.0571], ["Ga", 0.833, 0.4989, 0.0567], ["Ga", 0.0008, 0.8334, 0.058], ["Ga", 0.0008, 0.334, 0.0569], ["N", 0.0, 0.5, 0.0712], ["N", 0.1667, 0.8333, 0.0712], ["N", 0.0, 0.0, 0.0712], ["N", 0.1667, 0.3333, 0.0712], ["N", 0.3333, 0.6667, 0.0712], ["N", 0.3333, 0.1667, 0.0712], ["N", 0.5, 0.5, 0.0712], ["N", 0.6667, 0.8333, 0.0712], ["N", 0.5, 0.0, 0.0712], ["N", 0.6667, 0.3333, 0.0712], ["N", 0.8333, 0.6667, 0.0712], ["N", 0.8333, 0.1667, 0.0712], ["Ga", 0.0, 0.5, 0.1143], ["Ga", 0.1667, 0.8333, 0.1143], ["Ga", 0.0, 0.0, 0.1143], ["Ga", 0.1667, 0.3333, 0.1143], ["Ga", 0.3333, 0.6667, 0.1143], ["Ga", 0.3333, 0.1667, 0.1143], ["Ga", 0.5, 0.5, 0.1143], ["Ga", 0.6667, 0.8333, 0.1143], ["Ga", 0.5, 0.0, 0.1143], ["Ga", 0.6667, 0.3333, 0.1143], ["Ga", 0.8333, 0.6667, 0.1143], ["Ga", 0.8333, 0.1667, 0.1143], ["N", 0.1667, 0.6667, 0.1283], ["N", 0.3333, 1.0, 0.1283], ["N", 0.1667, 0.1667, 0.1283], ["N", 0.3333, 0.5, 0.1283], ["N", 0.5, 0.8333, 0.1283], ["N", 0.5, 0.3333, 0.1283], ["N", 0.6667, 0.6667, 0.1283], ["N", 0.8333, 1.0, 0.1283], ["N", 0.6667, 0.1667, 0.1283], ["N", 0.8333, 0.5, 0.1283], ["N", 0.0, 0.8333, 0.1283], ["N", 1.0, 0.3333, 0.1283], ["Ga", 0.1667, 0.6667, 0.1714], ["Ga", 0.3333, 1.0, 0.1714], ["Ga", 0.1667, 0.1667, 0.1714], ["Ga", 0.3333, 0.5, 0.1714], ["Ga", 0.5, 0.8333, 0.1714], ["Ga", 0.5, 0.3333, 0.1714], ["Ga", 0.6667, 0.6667, 0.1714], ["Ga", 0.8333, 1.0, 0.1714], ["Ga", 0.6667, 0.1667, 0.1714], ["Ga", 0.8333, 0.5, 0.1714], ["Ga", 0.0, 0.8333, 0.1714], ["Ga", 1.0, 0.3333, 0.1714], ["N", 0.0, 0.5, 0.1855], ["N", 0.1667, 0.8333, 0.1855], ["N", 0.0, 0.0, 0.1855], ["N", 0.1667, 0.3333, 0.1855], ["N", 0.3333, 0.6667, 0.1855], ["N", 0.3333, 0.1667, 0.1855], ["N", 0.5, 0.5, 0.1855], ["N", 0.6667, 0.8333, 0.1855], ["N", 0.5, 0.0, 0.1855], ["N", 0.6667, 0.3333, 0.1855], ["N", 0.8333, 0.6667, 0.1855], ["N", 0.8333, 0.1667, 0.1855], ["Ga", 0.0, 0.5, 0.2285], ["Ga", 0.1667, 0.8333, 0.2285], ["Ga", 0.0, 0.0, 0.2285], ["Ga", 0.1667, 0.3333, 0.2285], ["Ga", 0.3333, 0.6667, 0.2285], ["Ga", 0.3333, 0.1667, 0.2285], ["Ga", 0.5, 0.5, 0.2285], ["Ga", 0.6667, 0.8333, 0.2285], ["Ga", 0.5, 0.0, 0.2285], ["Ga", 0.6667, 0.3333, 0.2285], ["Ga", 0.8333, 0.6667, 0.2285], ["Ga", 0.8333, 0.1667, 0.2285], ["N", 0.1667, 0.6667, 0.2426], ["N", 0.3333, 1.0, 0.2426], ["N", 0.1667, 0.1667, 0.2426], ["N", 0.3333, 0.5, 0.2426], ["N", 0.5, 0.8333, 0.2426], ["N", 0.5, 0.3333, 0.2426], ["N", 0.6667, 0.6667, 0.2426], ["N", 0.8333, 1.0, 0.2426], ["N", 0.6667, 0.1667, 0.2426], ["N", 0.8333, 0.5, 0.2426], ["N", 0.0, 0.8333, 0.2426], ["N", 1.0, 0.3333, 0.2426], ["H", 0.3333, 1.0, 0.265], ["H", 0.1667, 0.1667, 0.265], ["H", 0.3333, 0.5, 0.265], ["H", 0.5, 0.8333, 0.265], ["H", 0.6667, 0.6667, 0.265], ["H", 0.6667, 0.1667, 0.265], ["H", 0.8333, 0.5, 0.265], ["H", 0.0, 0.8333, 0.265], ["H", 1.0, 0.3333, 0.265], ["Ta", 0.0095, 0.3243, 0.7381], ["O", 0.4552, 0.5503, 0.9081], ["O", 0.7952, 0.7625, 0.916], ["O", 0.5268, 0.5004, 0.6595], ["Sc", 0.555, 0.5607, 0.8177], ["Ta", 0.8975, 0.7834, 0.8402], ["O", 0.8042, 0.6485, 0.8685], ["O", 0.4635, 0.011, 0.962], ["Ta", 0.6701, 0.1999, 0.8175], ["O", 0.6404, 0.8083, 0.6566], ["O", 0.1776, 0.3169, 0.9589], ["O", 0.1927, 0.7103, 0.7968], ["O", 0.8309, 0.6868, 0.7161], ["O", 0.6306, 0.0084, 0.7081], ["Sc", 0.6489, 0.8688, 0.8089], ["O", 0.9608, 0.6346, 0.83], ["O", 0.1382, 0.2968, 0.6569], ["O", 0.6229, 0.7823, 0.7115], ["O", 0.998, 0.1662, 0.7103], ["Sc", 0.0296, 0.1568, 0.9351], ["O", 0.029, 0.519, 0.9591], ["O", 0.5712, 0.8048, 0.9057], ["O", 0.1593, 0.8009, 0.6586], ["O", 0.1177, 0.4657, 0.8119], ["O", 0.9335, 0.9373, 0.7498], ["O", 0.6776, 0.8969, 0.7663], ["O", 0.0205, 0.9014, 0.8056], ["Sc", 0.4957, 0.3147, 0.6813], ["O", 0.3235, 0.2673, 0.7712], ["Sc", 0.4838, 0.7855, 0.7453], ["Ta", 0.9771, 0.8274, 0.936], ["O", 0.7402, 0.7426, 0.8148], ["O", 0.6373, 0.3094, 0.6587], ["O", 0.6755, 0.2943, 0.9582], ["Ta", 0.0938, 0.3595, 0.8751], ["O", 0.8249, 0.3688, 0.8078], ["O", 0.5707, 0.4842, 0.7166], ["Sc", 0.352, 0.3685, 0.9325], ["O", 0.1799, 0.5376, 0.9076], ["O", 0.8105, 0.4069, 0.9071], ["O", 0.9411, 0.244, 0.907], ["O", 0.5199, 0.5291, 0.9592], ["O", 0.2703, 0.4919, 0.8577], ["Ta", 0.7403, 0.5398, 0.7434], ["Sc", 0.6079, 0.1418, 0.7373], ["Sc", 0.0222, 0.8148, 0.6845], ["O", 0.0323, 0.7026, 0.9107], ["O", 0.3577, 0.4913, 0.804], ["Sc", 0.3873, 0.6626, 0.8839], ["O", 0.8422, 0.7039, 0.6586], ["O", 0.6053, 0.2306, 0.8534], ["O", 0.544, 0.4358, 0.8478], ["O", 0.8434, 0.6936, 0.963], ["O", 0.3439, 0.6883, 0.6578], ["O", 0.4788, 0.3188, 0.9065], ["Sc", 0.289, 0.114, 0.7359], ["O", 0.91, 0.9397, 0.8574], ["Ta", 0.5201, 0.8531, 0.6806], ["Ta", 0.1702, 0.632, 0.6859], ["Ta", 0.4137, 0.4251, 0.7452], ["O", 0.9816, 0.4278, 0.863], ["Ta", 0.7926, 0.2581, 0.9288], ["O", 0.4715, 0.1865, 0.7184], ["O", 0.2077, 0.9452, 0.764], ["O", 0.3767, 0.5657, 0.7473], ["O", 0.1229, 0.4673, 0.7098], ["O", 0.5918, 0.5119, 0.772], ["O", 0.4993, 0.7007, 0.8396], ["O", 0.2967, 0.294, 0.7137], ["O", 0.3124, 0.1872, 0.6596], ["Ta", 0.4604, 0.2647, 0.8666], ["Sc", 0.1916, 0.2997, 0.8059], ["O", 0.7341, 0.3775, 0.7373], ["Ta", 0.0117, 0.8487, 0.7678], ["Sc", 0.1034, 0.0768, 0.8703], ["Ta", 0.0037, 0.541, 0.7983], ["O", 0.9884, 0.9807, 0.9623], ["O", 0.8628, 0.1784, 0.96], ["Sc", 0.6721, 0.6627, 0.683], ["O", 0.4518, 0.95, 0.7515], ["O", 0.1148, 0.884, 0.8605], ["Sc", 0.3579, 0.9245, 0.7882], ["O", 0.5127, 0.9824, 0.656], ["O", 0.3736, 0.0672, 0.8908], ["O", 0.1414, 0.0089, 0.7065], ["O", 0.3582, 0.2089, 0.9587], ["O", 0.6255, 0.8216, 0.9602], ["O", 0.0544, 0.9942, 0.9116], ["O", 0.2898, 0.1906, 0.8469], ["Ta", 0.3063, 0.6315, 0.8196], ["O", 0.0417, 0.5165, 0.6573], ["O", 0.3633, 0.7597, 0.7077], ["Ta", 0.1598, 0.6574, 0.9342], ["Ta", 0.2888, 0.901, 0.8671], ["O", 0.7111, 0.0599, 0.8231], ["Sc", 0.5017, 0.8947, 0.9348], ["Ta", 0.6156, 0.6899, 0.9304], ["O", 0.3266, 0.71, 0.9585], ["Ta", 0.1349, 0.1641, 0.6827], ["O", 0.0972, 0.2856, 0.7679], ["O", 0.0687, 0.2263, 0.8456], ["O", 0.1818, 0.264, 0.9014], ["O", 0.0156, 0.0027, 0.6589], ["O", 0.5483, 0.1527, 0.7864], ["O", 0.1351, 0.8187, 0.9584], ["Sc", 0.9127, 0.5547, 0.8772], ["O", 0.0815, 0.7006, 0.7096], ["O", 0.6292, 0.1032, 0.9163], ["O", 0.9044, 0.6436, 0.7718], ["O", 0.2741, 0.7214, 0.8538], ["Sc", 0.7915, 0.9888, 0.7302], ["O", 0.8185, 0.1846, 0.7445], ["O", 0.9966, 0.4671, 0.7602], ["Sc", 0.4794, 0.1647, 0.9342], ["O", 0.4413, 0.7825, 0.7937], ["O", 0.3313, 0.817, 0.9057], ["O", 0.3892, 0.9798, 0.8333]]}, "structure_after_r2scan": {"lattice_angstrom": [[9.567, 5.524, 0.0], [-9.567, 5.524, 0.0], [0.0, 0.0, 45.464]], "sites_fractional": [["Ga", 0.0056, 0.506, 0.6193], ["Ga", 0.171, 0.8309, 0.6182], ["Ga", 0.0055, 0.0004, 0.6178], ["Ga", 0.1688, 0.3327, 0.6174], ["Ga", 0.3346, 0.668, 0.618], ["Ga", 0.334, 0.1693, 0.6183], ["Ga", 0.5042, 0.4993, 0.6193], ["Ga", 0.6629, 0.8282, 0.6161], ["Ga", 0.5012, 0.9992, 0.6166], ["Ga", 0.6674, 0.3342, 0.6193], ["Ga", 0.8363, 0.6702, 0.6187], ["Ga", 0.8346, 0.1679, 0.6106], ["N", 0.1699, 0.6667, 0.6025], ["N", 0.335, 0.0021, 0.6042], ["N", 0.1673, 0.1664, 0.6025], ["N", 0.3363, 0.5005, 0.6046], ["N", 0.5003, 0.8325, 0.602], ["N", 0.5009, 0.3331, 0.6032], ["N", 0.669, 0.6656, 0.603], ["N", 0.835, 0.9987, 0.6044], ["N", 0.6678, 0.1675, 0.6028], ["N", 0.8365, 0.5019, 0.605], ["N", 0.0043, 0.8344, 0.6035], ["N", 0.0021, 0.3365, 0.6037], ["Ga", 0.1674, 0.667, 0.5603], ["Ga", 0.3328, 0.0004, 0.5608], ["Ga", 0.1673, 0.1666, 0.5602], ["Ga", 0.3348, 0.5008, 0.5611], ["Ga", 0.4992, 0.8327, 0.5598], ["Ga", 0.4998, 0.3335, 0.5608], ["Ga", 0.6668, 0.6653, 0.5604], ["Ga", 0.8338, 0.9981, 0.5598], ["Ga", 0.665, 0.1672, 0.5596], ["Ga", 0.8338, 0.5005, 0.5614], ["Ga", 0.0006, 0.8328, 0.5607], ["Ga", 0.0024, 0.3362, 0.5598], ["N", 0.0, 0.5, 0.5459], ["N", 0.1667, 0.8333, 0.5459], ["N", 0.0, 0.0, 0.5459], ["N", 0.1667, 0.3333, 0.5459], ["N", 0.3333, 0.6667, 0.5459], ["N", 0.3333, 0.1667, 0.5459], ["N", 0.5, 0.5, 0.5459], ["N", 0.6667, 0.8333, 0.5459], ["N", 0.5, 0.0, 0.5459], ["N", 0.6667, 0.3333, 0.5459], ["N", 0.8333, 0.6667, 0.5459], ["N", 0.8333, 0.1667, 0.5459], ["Ga", 0.0, 0.5, 0.5029], ["Ga", 0.1667, 0.8333, 0.5029], ["Ga", 0.0, 0.0, 0.5029], ["Ga", 0.1667, 0.3333, 0.5029], ["Ga", 0.3333, 0.6667, 0.5029], ["Ga", 0.3333, 0.1667, 0.5029], ["Ga", 0.5, 0.5, 0.5029], ["Ga", 0.6667, 0.8333, 0.5029], ["Ga", 0.5, 0.0, 0.5029], ["Ga", 0.6667, 0.3333, 0.5029], ["Ga", 0.8333, 0.6667, 0.5029], ["Ga", 0.8333, 0.1667, 0.5029], ["N", 0.1667, 0.6667, 0.4888], ["N", 0.3333, 1.0, 0.4888], ["N", 0.1667, 0.1667, 0.4888], ["N", 0.3333, 0.5, 0.4888], ["N", 0.5, 0.8333, 0.4888], ["N", 0.5, 0.3333, 0.4888], ["N", 0.6667, 0.6667, 0.4888], ["N", 0.8333, 1.0, 0.4888], ["N", 0.6667, 0.1667, 0.4888], ["N", 0.8333, 0.5, 0.4888], ["N", 0.0, 0.8333, 0.4888], ["N", 1.0, 0.3333, 0.4888], ["Ga", 0.1667, 0.6667, 0.4458], ["Ga", 0.3333, 1.0, 0.4458], ["Ga", 0.1667, 0.1667, 0.4458], ["Ga", 0.3333, 0.5, 0.4458], ["Ga", 0.5, 0.8333, 0.4458], ["Ga", 0.5, 0.3333, 0.4458], ["Ga", 0.6667, 0.6667, 0.4458], ["Ga", 0.8333, 1.0, 0.4458], ["Ga", 0.6667, 0.1667, 0.4458], ["Ga", 0.8333, 0.5, 0.4458], ["Ga", 0.0, 0.8333, 0.4458], ["Ga", 1.0, 0.3333, 0.4458], ["N", 0.0, 0.5, 0.4317], ["N", 0.1667, 0.8333, 0.4317], ["N", 0.0, 0.0, 0.4317], ["N", 0.1667, 0.3333, 0.4317], ["N", 0.3333, 0.6667, 0.4317], ["N", 0.3333, 0.1667, 0.4317], ["N", 0.5, 0.5, 0.4317], ["N", 0.6667, 0.8333, 0.4317], ["N", 0.5, 0.0, 0.4317], ["N", 0.6667, 0.3333, 0.4317], ["N", 0.8333, 0.6667, 0.4317], ["N", 0.8333, 0.1667, 0.4317], ["Ga", 0.0, 0.5, 0.3886], ["Ga", 0.1667, 0.8333, 0.3886], ["Ga", 0.0, 0.0, 0.3886], ["Ga", 0.1667, 0.3333, 0.3886], ["Ga", 0.3333, 0.6667, 0.3886], ["Ga", 0.3333, 0.1667, 0.3886], ["Ga", 0.5, 0.5, 0.3886], ["Ga", 0.6667, 0.8333, 0.3886], ["Ga", 0.5, 0.0, 0.3886], ["Ga", 0.6667, 0.3333, 0.3886], ["Ga", 0.8333, 0.6667, 0.3886], ["Ga", 0.8333, 0.1667, 0.3886], ["N", 0.1667, 0.6667, 0.3746], ["N", 0.3333, 1.0, 0.3746], ["N", 0.1667, 0.1667, 0.3746], ["N", 0.3333, 0.5, 0.3746], ["N", 0.5, 0.8333, 0.3746], ["N", 0.5, 0.3333, 0.3746], ["N", 0.6667, 0.6667, 0.3746], ["N", 0.8333, 1.0, 0.3746], ["N", 0.6667, 0.1667, 0.3746], ["N", 0.8333, 0.5, 0.3746], ["N", 0.0, 0.8333, 0.3746], ["N", 1.0, 0.3333, 0.3746], ["H", 0.3333, 1.0, 0.3521], ["H", 0.1667, 0.1667, 0.3521], ["H", 0.3333, 0.5, 0.3521], ["H", 0.5, 0.8333, 0.3521], ["H", 0.6667, 0.6667, 0.3521], ["H", 0.6667, 0.1667, 0.3521], ["H", 0.8333, 0.5, 0.3521], ["H", 0.0, 0.8333, 0.3521], ["H", 1.0, 0.3333, 0.3521], ["Ga", 0.001, 0.5006, 0.999], ["Ga", 0.1613, 0.8325, 0.9987], ["Ga", 0.9971, 0.9955, 0.0009], ["Ga", 0.166, 0.3316, 0.9987], ["Ga", 0.3315, 0.6705, 0.9992], ["Ga", 0.3313, 0.1687, 0.999], ["Ga", 0.5029, 0.5016, 0.0003], ["Ga", 0.6624, 0.8313, 0.0009], ["Ga", 0.494, 0.001, 0.0016], ["Ga", 0.6666, 0.3287, 0.9978], ["Ga", 0.8295, 0.6682, 0.0006], ["Ga", 0.8343, 0.1662, 0.9996], ["N", 0.1648, 0.6681, 0.0136], ["N", 0.3255, 0.9996, 0.014], ["N", 0.1642, 0.1653, 0.014], ["N", 0.3327, 0.502, 0.0125], ["N", 0.4968, 0.8342, 0.0143], ["N", 0.5027, 0.3335, 0.0133], ["N", 0.6645, 0.6675, 0.0153], ["N", 0.8306, 0.9982, 0.0138], ["N", 0.667, 0.165, 0.014], ["N", 0.8317, 0.4989, 0.012], ["N", 0.9978, 0.8307, 0.0148], ["N", 0.001, 0.3348, 0.0135], ["Ga", 0.1664, 0.6672, 0.0567], ["Ga", 0.3313, 0.9998, 0.0569], ["Ga", 0.1668, 0.1667, 0.0568], ["Ga", 0.333, 0.5004, 0.0563], ["Ga", 0.4994, 0.8332, 0.0572], ["Ga", 0.5008, 0.3332, 0.0565], ["Ga", 0.6664, 0.6668, 0.0576], ["Ga", 0.833, 0.9999, 0.0569], ["Ga", 0.6671, 0.1668, 0.0569], ["Ga", 0.8329, 0.4995, 0.0561], ["Ga", 0.0002, 0.8331, 0.0573], ["Ga", 0.0006, 0.3338, 0.0566], ["N", 0.0, 0.5, 0.0712], ["N", 0.1667, 0.8333, 0.0712], ["N", 0.0, 0.0, 0.0712], ["N", 0.1667, 0.3333, 0.0712], ["N", 0.3333, 0.6667, 0.0712], ["N", 0.3333, 0.1667, 0.0712], ["N", 0.5, 0.5, 0.0712], ["N", 0.6667, 0.8333, 0.0712], ["N", 0.5, 0.0, 0.0712], ["N", 0.6667, 0.3333, 0.0712], ["N", 0.8333, 0.6667, 0.0712], ["N", 0.8333, 0.1667, 0.0712], ["Ga", 0.0, 0.5, 0.1143], ["Ga", 0.1667, 0.8333, 0.1143], ["Ga", 0.0, 0.0, 0.1143], ["Ga", 0.1667, 0.3333, 0.1143], ["Ga", 0.3333, 0.6667, 0.1143], ["Ga", 0.3333, 0.1667, 0.1143], ["Ga", 0.5, 0.5, 0.1143], ["Ga", 0.6667, 0.8333, 0.1143], ["Ga", 0.5, 0.0, 0.1143], ["Ga", 0.6667, 0.3333, 0.1143], ["Ga", 0.8333, 0.6667, 0.1143], ["Ga", 0.8333, 0.1667, 0.1143], ["N", 0.1667, 0.6667, 0.1283], ["N", 0.3333, 1.0, 0.1283], ["N", 0.1667, 0.1667, 0.1283], ["N", 0.3333, 0.5, 0.1283], ["N", 0.5, 0.8333, 0.1283], ["N", 0.5, 0.3333, 0.1283], ["N", 0.6667, 0.6667, 0.1283], ["N", 0.8333, 1.0, 0.1283], ["N", 0.6667, 0.1667, 0.1283], ["N", 0.8333, 0.5, 0.1283], ["N", 0.0, 0.8333, 0.1283], ["N", 1.0, 0.3333, 0.1283], ["Ga", 0.1667, 0.6667, 0.1714], ["Ga", 0.3333, 1.0, 0.1714], ["Ga", 0.1667, 0.1667, 0.1714], ["Ga", 0.3333, 0.5, 0.1714], ["Ga", 0.5, 0.8333, 0.1714], ["Ga", 0.5, 0.3333, 0.1714], ["Ga", 0.6667, 0.6667, 0.1714], ["Ga", 0.8333, 1.0, 0.1714], ["Ga", 0.6667, 0.1667, 0.1714], ["Ga", 0.8333, 0.5, 0.1714], ["Ga", 0.0, 0.8333, 0.1714], ["Ga", 1.0, 0.3333, 0.1714], ["N", 0.0, 0.5, 0.1855], ["N", 0.1667, 0.8333, 0.1855], ["N", 0.0, 0.0, 0.1855], ["N", 0.1667, 0.3333, 0.1855], ["N", 0.3333, 0.6667, 0.1855], ["N", 0.3333, 0.1667, 0.1855], ["N", 0.5, 0.5, 0.1855], ["N", 0.6667, 0.8333, 0.1855], ["N", 0.5, 0.0, 0.1855], ["N", 0.6667, 0.3333, 0.1855], ["N", 0.8333, 0.6667, 0.1855], ["N", 0.8333, 0.1667, 0.1855], ["Ga", 0.0, 0.5, 0.2285], ["Ga", 0.1667, 0.8333, 0.2285], ["Ga", 0.0, 0.0, 0.2285], ["Ga", 0.1667, 0.3333, 0.2285], ["Ga", 0.3333, 0.6667, 0.2285], ["Ga", 0.3333, 0.1667, 0.2285], ["Ga", 0.5, 0.5, 0.2285], ["Ga", 0.6667, 0.8333, 0.2285], ["Ga", 0.5, 0.0, 0.2285], ["Ga", 0.6667, 0.3333, 0.2285], ["Ga", 0.8333, 0.6667, 0.2285], ["Ga", 0.8333, 0.1667, 0.2285], ["N", 0.1667, 0.6667, 0.2426], ["N", 0.3333, 1.0, 0.2426], ["N", 0.1667, 0.1667, 0.2426], ["N", 0.3333, 0.5, 0.2426], ["N", 0.5, 0.8333, 0.2426], ["N", 0.5, 0.3333, 0.2426], ["N", 0.6667, 0.6667, 0.2426], ["N", 0.8333, 1.0, 0.2426], ["N", 0.6667, 0.1667, 0.2426], ["N", 0.8333, 0.5, 0.2426], ["N", 0.0, 0.8333, 0.2426], ["N", 1.0, 0.3333, 0.2426], ["H", 0.3333, 1.0, 0.265], ["H", 0.1667, 0.1667, 0.265], ["H", 0.3333, 0.5, 0.265], ["H", 0.5, 0.8333, 0.265], ["H", 0.6667, 0.6667, 0.265], ["H", 0.6667, 0.1667, 0.265], ["H", 0.8333, 0.5, 0.265], ["H", 0.0, 0.8333, 0.265], ["H", 1.0, 0.3333, 0.265], ["Ta", 0.026, 0.3219, 0.7381], ["O", 0.4617, 0.5436, 0.9097], ["O", 0.7927, 0.7288, 0.9102], ["O", 0.5313, 0.4996, 0.6593], ["Sc", 0.5872, 0.5723, 0.8278], ["Ta", 0.9156, 0.7785, 0.8295], ["O", 0.7788, 0.6187, 0.8529], ["O", 0.4654, 0.0006, 0.9619], ["Ta", 0.6782, 0.2006, 0.817], ["O", 0.6399, 0.8044, 0.6564], ["O", 0.1752, 0.3105, 0.9586], ["O", 0.2137, 0.7006, 0.7957], ["O", 0.8521, 0.6934, 0.7195], ["O", 0.6499, 0.0143, 0.7066], ["Sc", 0.6704, 0.8737, 0.8086], ["O", 0.9849, 0.6335, 0.8289], ["O", 0.1482, 0.2983, 0.6568], ["O", 0.6331, 0.7829, 0.7115], ["O", 0.0159, 0.1708, 0.7095], ["Sc", 0.026, 0.154, 0.9344], ["O", 0.0246, 0.5125, 0.9578], ["O", 0.5811, 0.796, 0.907], ["O", 0.1671, 0.809, 0.6583], ["O", 0.1392, 0.4599, 0.8113], ["O", 0.9535, 0.9329, 0.7458], ["O", 0.6954, 0.9036, 0.7656], ["O", 0.0225, 0.8527, 0.7945], ["Sc", 0.5058, 0.3128, 0.6818], ["O", 0.3368, 0.2622, 0.7705], ["Sc", 0.5002, 0.7806, 0.7466], ["Ta", 0.9698, 0.8188, 0.9334], ["O", 0.7488, 0.7407, 0.8075], ["O", 0.6469, 0.3121, 0.6582], ["O", 0.6736, 0.2907, 0.9575], ["Ta", 0.0982, 0.3604, 0.8754], ["O", 0.8411, 0.3633, 0.8072], ["O", 0.588, 0.4839, 0.7152], ["Sc", 0.3518, 0.3588, 0.9328], ["O", 0.1839, 0.5296, 0.908], ["O", 0.8028, 0.3998, 0.9045], ["O", 0.9398, 0.2433, 0.9061], ["O", 0.5195, 0.5152, 0.9598], ["O", 0.2773, 0.4893, 0.8582], ["Ta", 0.7538, 0.5241, 0.7429], ["Sc", 0.6226, 0.1391, 0.7373], ["Sc", 0.0302, 0.8254, 0.6822], ["O", 0.0289, 0.6937, 0.9088], ["O", 0.3873, 0.4922, 0.8065], ["Sc", 0.3993, 0.659, 0.8846], ["O", 0.8451, 0.7043, 0.6588], ["O", 0.607, 0.2473, 0.8504], ["O", 0.5034, 0.4263, 0.8566], ["O", 0.8161, 0.698, 0.9609], ["O", 0.3414, 0.6867, 0.6585], ["O", 0.4705, 0.2995, 0.9077], ["Sc", 0.2998, 0.1119, 0.7365], ["O", 0.9227, 0.9355, 0.8463], ["Ta", 0.5293, 0.8574, 0.6816], ["Ta", 0.1781, 0.64, 0.6875], ["Ta", 0.4339, 0.4222, 0.746], ["O", 0.9903, 0.4349, 0.8629], ["Ta", 0.7902, 0.2564, 0.928], ["O", 0.4819, 0.1819, 0.7186], ["O", 0.2216, 0.9312, 0.7593], ["O", 0.3956, 0.5619, 0.7483], ["O", 0.1336, 0.4764, 0.7096], ["O", 0.607, 0.4892, 0.7705], ["O", 0.5199, 0.7038, 0.8422], ["O", 0.3138, 0.2942, 0.7126], ["O", 0.3235, 0.1884, 0.6588], ["Ta", 0.4488, 0.2489, 0.867], ["Sc", 0.2102, 0.3048, 0.8071], ["O", 0.7506, 0.3663, 0.7331], ["Ta", 0.0236, 0.8188, 0.7531], ["Sc", 0.0958, 0.0681, 0.8674], ["Ta", 0.022, 0.5341, 0.7982], ["O", 0.9901, 0.9774, 0.9604], ["O", 0.8617, 0.1761, 0.9592], ["Sc", 0.6743, 0.6594, 0.6834], ["O", 0.4705, 0.945, 0.752], ["O", 0.1164, 0.8741, 0.8576], ["Sc", 0.3651, 0.9155, 0.7872], ["O", 0.5137, 0.9791, 0.656], ["O", 0.3702, 0.0538, 0.8901], ["O", 0.1533, 0.0098, 0.7058], ["O", 0.3527, 0.1956, 0.9588], ["O", 0.6265, 0.8115, 0.9603], ["O", 0.0326, 0.9767, 0.9082], ["O", 0.2817, 0.174, 0.8449], ["Ta", 0.3278, 0.6273, 0.8197], ["O", 0.0452, 0.529, 0.6587], ["O", 0.3742, 0.7616, 0.7085], ["Ta", 0.1591, 0.6509, 0.9329], ["Ta", 0.2895, 0.8909, 0.8656], ["O", 0.7145, 0.0594, 0.8244], ["Sc", 0.5055, 0.8841, 0.935], ["Ta", 0.6259, 0.6766, 0.9316], ["O", 0.322, 0.7037, 0.9584], ["Ta", 0.1531, 0.1697, 0.6826], ["O", 0.1166, 0.2859, 0.7676], ["O", 0.0714, 0.2273, 0.8457], ["O", 0.1785, 0.255, 0.9011], ["O", 0.0269, 0.005, 0.6586], ["O", 0.5641, 0.1539, 0.7849], ["O", 0.1214, 0.8066, 0.9574], ["Sc", 0.8989, 0.5474, 0.8741], ["O", 0.0973, 0.7238, 0.7125], ["O", 0.6298, 0.0977, 0.9158], ["O", 0.9164, 0.62, 0.7693], ["O", 0.2942, 0.7219, 0.853], ["Sc", 0.8096, 0.9883, 0.7303], ["O", 0.8373, 0.1829, 0.7449], ["O", 0.0159, 0.4636, 0.76], ["Sc", 0.4746, 0.1518, 0.9343], ["O", 0.4629, 0.7802, 0.7944], ["O", 0.3328, 0.8076, 0.9058], ["O", 0.3923, 0.9781, 0.8324]]}, "definitions": "The barrier for holes is the channel's valence edge less the insulator's, and that for electrons is the insulator's conduction edge less the channel's. By our own rule, the glass's valence edge passes over one filled level for every 20 anions, which in oxides usually puts it 0.2 to 0.7 eV under the highest, and with nitrogen can put it further. Its conduction edge passes over up to as many empty levels that are spread over fewer than ten atoms.", "run_times": ["r²SCAN and HSE06 on the channel's crystal (4 atoms): 11 s on 16 vCPUs (Intel Xeon).", "melt, quench and vibrations of the glass with PET-MAD, 6 runs (102 atoms): 1,487 to 1,581 s each on 4 vCPUs (AMD EPYC).", "r²SCAN relaxation of the glass in the DFT code, 6 runs (102 atoms): 207 to 460 s each on 16 vCPUs (AMD EPYC).", "levels of the glass in the DFT code, once with HSE06 and twice with dielectric-dependent PBE0, 6 runs (102 atoms): 228 to 411 s each on 16 vCPUs (AMD EPYC).", "melt and quench of the insulator on the channel with PET-MAD, 10 runs (285 atoms): 631 to 4,311 s each on 16 vCPUs (AMD EPYC, Intel Xeon).", "r²SCAN relaxation of the stack in the DFT code, 10 runs (375 atoms): 412 to 736 s each on 16 vCPUs (AMD EPYC, Intel Xeon)."]}